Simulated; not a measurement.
{"formula": "RbNa2Sn2Cl7", "space_group": "Imm2", "property": "refractive index and optical absorption", "method": {"name": "r²SCAN+rVV10 by independent particles, moved to HSE06's gap, without excitons, local fields, phonons or spin–orbit coupling", "program": "dft", "known_error": "In our tests on 54 crystals with direct gaps over 1.2 eV, it missed the refractive index measured below the gap by 3% on average, while Abbe numbers were about a quarter too high, and absorption near the edge was often only half the measured."}, "notes": ["The onsets share the error of HSE06's gap. In our tests on 31 oxides and halides of Zn, Cd, Ga, In, Ge, Sn or Sb, HSE06's gap was nearly always narrower than the measured one, by 0.55 eV on average.", "If this is a halide perovskite, its gap with the coupling is far too narrow: in our tests by 0.5 eV with germanium, and in static cubic cells by 1.1 to 2.1 with tin and 1.5 with lead.", "Coordinates of k are in the reciprocal axes of the conventional cell.", "The remaining notes are on the crystal's structure and ground state.", "The gap of a halide in r²SCAN+rVV10 is typically 25 to 35% too narrow, by our tests.", "With spin–orbit coupling a gap in r²SCAN+rVV10 is usually too narrow, so it needn't be nearer the real one than the gap without."], "caution": "Some of these results are doubtful; see the notes after them.", "structure": {"cell": {"a": 5.533, "b": 21.523, "c": 5.666}, "sites": [["Rb", "2a", 0, 0, 0], ["Na", "4d", 0, 0.2521, 0.4572], ["Sn", "4d", 0, 0.3763, 1], ["Cl", "2b", 0, 0.5, 1.0499], ["Cl", "4d", 0, 0.117, 0.4696], ["Cl", "4d", 0, 0.2419, 0.9489], ["Cl", "4d", 0, 0.388, 0.5508]], "relaxed_in": "r²SCAN+rVV10", "starting_structure": "a calculated one from the Alexandria database"}, "values": {"refractive_index_at_long_wavelengths": 2.01, "electronic_permittivity": 4.03, "refractive_index_at_589_nm": 2.18, "refractive_index_at_589_nm_by_polarisation": {"along a": 2.31, "along b": 2.1, "along c": 2.12}, "birefringence_at_long_wavelengths": 0.1, "birefringence_at_589_nm": 0.21, "abbe_number": null, "onset_of_direct_absorption_at_1_per_μm_eV": 2.57, "onset_above_band_gap_eV": 0.0, "onset_of_direct_absorption_at_10_per_μm_eV": 3.1, "direct_absorption_at_589_nm_per_μm": 0, "efficiency_of_an_ideal_solar_cell_0.5_μm_thick_by_direct_absorption_percent": 11.3}, "ground_state": {"method": "r²SCAN+rVV10", "program": "dft", "energy_above_hull_meV_per_atom": 59, "magnetic_order": "none"}, "notes_on_the_results": {"notes": ["Every transition is moved up by 0.40 eV, which makes the least direct gap 2.57 eV, as in HSE06. That is also its band gap.", "The transition across r²SCAN+rVV10's least direct gap, at the zone-boundary point k = (0.5, 0.5, 0.5), is allowed: its Kane energy 2|p|²/m is 2.94 eV, as a mean over polarisations (8.5 along a, 0.31 along b and 0.00 along c).", "Some polarisation reaches 1 per μm at 2.57 eV, and at 2.90 eV all of them do, a spread of 0.33 eV. By axis, it is first reached at 2.57 eV along a, 2.90 eV along b and 2.62 eV along c.", "Up to 10 eV, the mean ε₂, smoothed by 0.1 eV, has peaks of 3.7 at 3.8 eV and 3.1 at 6.3 eV.", "The mean index rises by 0.3387 from 656 to 486 nm, for an Abbe number of 3.5, which doesn't count, since the crystal absorbs at or near those wavelengths.", "Sunlight (AM1.5G) offers 5.4 mA/cm² above the band gap of 2.57 eV, of which a film 500 nm thick on a mirror, with no reflection at its front, absorbs 5.4. With only the radiative loss of a perfect absorber with that gap, a film's efficiency would be 11.3%.", "Spin–orbit coupling, which is left out, narrows the least direct gap by 0.17 eV, and may move the onsets by as much.", "The remaining notes are on the crystal's structure and ground state.", "The crystal's relaxation moved far from the starting structure."]}, "run_times": {"this_property": ["HSE06 single point with band energies (12 atoms, 32 k-points, bands at 2 k-points): 28 s on 16 vCPUs (Intel Xeon).", "r²SCAN+rVV10 single point with independent-particle optics (12 atoms, 48 k-points, 24-point k-mesh for the optics, 113 bands, k·p interpolation between the k-points): 84 s on 4 vCPUs (Intel Xeon).", "r²SCAN+rVV10 single point with independent-particle optics (12 atoms, 48 k-points, 1 k-point for the optics, 23 empty bands): 72 s on 4 vCPUs (Intel Xeon).", "Together these used 18 vCPU-minutes."]}}